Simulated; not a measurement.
{"formula": "La2Si2O7", "space_group": "P-1", "property": "large polarons", "method": {"name": "r²SCAN, by Fröhlich's model and Feynman's solution of it, from the band masses, the Born charges and the vibrations at Γ", "program": "dft", "known_error": "In our tests on six simple semiconductors and halides, the electrons' coupling lay within 20% of the value that follows from measurements in five (listed by Devreese, arXiv:cond-mat/0004497) and was half of it in CuCl (whose measured phonon we took from memory), and holes, edges of d or f bands and compounds of Pb, Bi or Po weren't tested."}, "notes": ["Masses are in electron masses, at the polar phonons' energy from each band edge, and α is the Fröhlich coupling. The model leaves out short-range forces, which can trap a carrier whatever its α.", "Here k is in the reciprocal vectors of the cell that is given.", "The remaining notes are on the crystal's structure and ground state.", "The gap in r²SCAN is typically 20 to 30% too narrow, by our tests."], "caution": "Some of these results are doubtful; see the notes after them.", "values": {"electron_frohlich_coupling": null, "electron_polaron_binding_meV": null, "electron_polaron_mass_m_e": null, "hole_frohlich_coupling": 10.6, "hole_polaron_binding_meV": null, "hole_polaron_mass_m_e": null, "mean_longitudinal_polar_phonon_meV": 56}, "structure": {"cell": {"a": 6.821, "b": 6.875, "c": 12.517, "alpha": 82.84, "beta": 88.3, "gamma": 88.88}, "sites": [["La", "2i", 0.0809, 0.3337, 0.1558], ["La", "2i", 0.2377, 0.7152, 0.3518], ["La", "2i", 0.3226, 0.2631, 0.8615], ["La", "2i", 0.3693, 0.8672, 0.6394], ["Si", "2i", 0.1625, 0.8141, 0.0885], ["Si", "2i", 0.1634, 0.1942, 0.4118], ["Si", "2i", 0.2268, 0.3956, 0.6068], ["Si", "2i", 0.4301, 0.7844, 0.8962], ["O", "2i", 0.0037, 0.3266, 0.9517], ["O", "2i", 0.0183, 0.8663, 0.6546], ["O", "2i", 0.0608, 0.9815, 0.15], ["O", "2i", 0.0766, 0.4155, 0.7086], ["O", "2i", 0.0926, 0.2833, 0.5242], ["O", "2i", 0.2937, 0.6384, 0.8385], ["O", "2i", 0.2974, 0.3521, 0.3363], ["O", "2i", 0.2995, 0.9035, 0.9827], ["O", "2i", 0.3035, 0.5971, 0.5423], ["O", "2i", 0.3086, 0.6699, 0.1656], ["O", "2i", 0.3072, 0.0053, 0.447], ["O", "2i", 0.3804, 0.3151, 0.045], ["O", "2i", 0.4026, 0.2505, 0.6531], ["O", "2i", 0.4885, 0.9622, 0.804]], "relaxed_in": "r²SCAN", "starting_structure": "a measured one from the Crystallography Open Database"}, "ground_state": {"method": "r²SCAN", "program": "dft", "energy_above_hull_meV_per_atom": 0, "magnetic_order": "none"}, "notes_on_the_results": {"notes": ["ε∞ is 3.45 and ε₀ is 14.0, and 1/ε∞ − 1/ε₀, as a mean over directions, is 0.218. The longitudinal polar modes that screen most lie between 29 and 129 meV. One mean stands for them only roughly.", "Electrons, at the zone-boundary point k = (0.5, 0, 0): their bands are flat in some direction, so they have no mass, and the model doesn't apply.", "Holes, at a point near k = (0.09, 0.18, −0.38): the conductivity mass is 3.9, and α uses ⟨√m⟩² = 8.8. Summed over the polar modes, α is 10.63, and with a mean phonon of 56 meV the length √(ħ/2mω) is 2.8 Å. The polaron is bound by 826 meV, and its mass is 920. By direction and band, the masses run from about 3.1 to 18 or more, so one mass stands for them only roughly. The polaron's binding and mass count as no value, since so strongly coupled a carrier may well trap itself and hop, which a large polaron's model doesn't describe."]}, "run_times": {"this_property": ["r²SCAN DFPT Γ-point phonons, permittivity and Born charges with their ground state (44 atoms, 16 k-points): 34 min on 16 vCPUs (AMD EPYC).", "r²SCAN single point with band energies, 7 runs (44 atoms, 16 k-points): from 17 s (bands at 37 k-points) to 2.8 min (bands at 196 k-points) on 16 vCPUs (AMD EPYC), summing to 7.8 min.", "Together these used 11 vCPU-hours."]}}